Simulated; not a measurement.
{"formula": "HfGaAl", "space_group": "Cmmm", "property": "optical response and colour of a metal", "method": {"name": "r²SCAN", "program": "dft", "known_error": "In our tests on 21 metals, its reflectance near 633 nm missed the measured one by 4 percentage points in the median, but by 19 to 28 in copper, TiN and AuAl₂, and in an earlier test by 38 in VN."}, "notes": ["The spectrum is that of independent particles, without local fields or spin–orbit coupling. The free electrons' damping isn't calculated, but taken as 0.1 eV. The transitions between bands are smeared by 0.1 eV, and their lifetimes, which would smooth peaks and dips, are left out.", "A reflectance is a flat surface's at normal incidence, and the colour is that of its mirror reflection in daylight. They and ε are means over polarisations. The film is free-standing and has that mean ε, and the sunlight is AM1.5G. The sphere is far smaller than the wavelength, and a value for a range is a mean over photon energy. The dip is the lowest clear local minimum from 390 to 750 nm, and its place is only rough.", "The lowest plasmon is taken as the first energy at which ε₁ rises through zero with an ε₂ under 2, or under 5 if that zero is sharp. The strongest peak of energy loss can lie far higher. Over 8 eV ε₁ often grazes zero, so the plasmon can be many eV wide, and another zero could have counted. Its energy hasn't been tested against measurement."], "values": {"unscreened_plasma_energy_of_free_electrons_eV": 4.28, "least_unscreened_plasma_energy_over_polarisations_eV": 3.49, "polarisation_of_plasmon_and_onset": "along a", "lowest_plasmon_eV": 16.36, "interband_onset_eV": null, "reflectance_percent": {"450 nm": 54, "550 nm": 54, "633 nm": 53, "650 nm": 53}, "permittivity_at_633_nm": {"ε1": 6.0, "ε2": 23}, "dip_in_reflectance": {"wavelength_nm": 670, "reflectance_percent": 53}, "interband_ε2": {"0.5 eV": 56, "0.75 eV": 38, "1 eV": 32, "1.25 eV": 29, "1.5 eV": 26, "2 eV": 23, "3 eV": 22, "5 eV": 12}, "colour_CIELAB": {"L*": 78, "a*": -1, "b*": 0, "C*": 1}, "sunlight_absorbed_by_an_opaque_piece_percent": 42, "daylight_through_a_10_nm_film_percent": 18, "width_of_hyperbolic_range_eV": 0.0, "absorption_of_a_small_sphere_in_water_um2_per_um3": {"400 to 700 nm": 11, "700 to 1350 nm": 4.9}, "mean_interband_ε2_from_800_to_2500_nm": 34}, "structure": {"cell": {"a": 3.979, "b": 12.664, "c": 4.097}, "sites": [["Hf", "4i", 0, 0.3456, 0], ["Ga", "4j", 0, 0.1708, 0.5], ["Al", "2a", 0, 0, 0], ["Al", "2c", 0.5, 0, 0.5]], "relaxed_in": "r²SCAN", "starting_structure": "a calculated one from the Alexandria database"}, "ground_state": {"method": "r²SCAN", "program": "dft", "energy_above_hull_meV_per_atom": 51, "magnetic_order": "none"}, "notes_on_the_results": {"notes": ["The free electrons' plasma energy is 4.28 eV (4.7 along a, 4.5 along b and 3.5 along c). The plasmon is given for light polarised along a, where the crystal conducts best. That polarisation's ε₁ first rises through zero at 1.80 eV, but with an ε₂ of 21 that is too damped to count as a plasmon. The lowest zero that is sharp, or has little loss, is the plasmon at 16.36 eV.", "For light polarised along a, the ε₂ of the transitions between bands is already over 1 at 0.3 eV, the lowest energy that is looked at, so no onset is given. A clear window, in which it stays under 1 just above the plasmon, is looked for only where the plasmon lies under 5 eV.", "At 633 nm, depending on the polarisation, it reflects 52% along a, 56% along b and 50% along c, a contrast of 7 points by the unrounded values.", "The absorption of a small sphere of it in water has no strong, clear peak between 0.5 and 5 eV, but rises to 46 μm² per μm³ by 5 eV. The sphere's plasmon needs ε₁ near −3.5 and a small ε₂.", "From 0.67 eV to 1.79 eV, ε₁ is negative for one polarisation and positive for another, and that is the widest of several such stretches. But to count as hyperbolic it has to be larger in size than ε₂ in both, and no such range is 0.05 eV wide. Within that stretch it comes nearest at 1.02 eV, where ε is −9.0 + 33i along a, −4.1 + 33i along b and 9.0 + 33i along c."]}, "run_times": {"this_property": ["r²SCAN single point with independent-particle optics (6 atoms, 576 k-points, 85 bands, k·p interpolation between the k-points): 96 s on 4 vCPUs (AMD EPYC)."]}}